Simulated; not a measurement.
{"formula": "VCl2", "space_group": "P-3m1", "property": "infrared spectrum", "method": {"name": "r²SCAN+U+rVV10 (U = 1 eV on V), from the harmonic vibrations at Γ and the Born charges, with those charges from Berry phases, and with the electronic permittivity in HSE06", "program": "dft", "known_error": "In our tests of r²SCAN on 200 measured infrared and Raman lines of 41 crystals, half of the frequencies were within 1.6% and nine in ten within 7%, soft ones worst, but no intensity was compared with a measurement; none of those tests was on a magnet."}, "notes": ["In our tests HSE06's electronic permittivity was 5% below the measured one in MnO, and 7 to 25% below PBEsol+U's in four oxides.", "By symmetry, the optical modes are A1g + Eg, seen in Raman spectra alone; and A2u + Eu, seen in infrared spectra alone.", "Only a few kinds of bond are examined in naming a mode's motion, so it may also stretch others.", "The magnetic order has less symmetry than the atoms, and the modes are averaged over its domains, so any splitting that it causes is left out.", "The lines are at their harmonic, transverse frequencies. Stability away from Γ wasn't calculated. Intensities are areas, averaged over directions and for a mole of the formula as it's written. A relative one has the largest as 100, and is null where symmetry forbids the line. Brackets give the direction of the field that is absorbed. Only the main shares of the kinetic energy are given.", "The remaining notes are on the crystal's structure and ground state.", "In our tests on five chlorides and bromides, the gap in r²SCAN with a U was up to 1.5 eV too narrow.", "r²SCAN+U+rVV10 can choose the wrong magnetic order, or give one to a crystal that really has none."], "caution": "The crystal's structure or ground state is in some doubt; see the notes after the results.", "structure": {"cell": {"a": 3.585, "c": 5.802}, "sites": [["V", "1a", 0, 0, 0], ["Cl", "2d", "1/3", "2/3", 0.2395]], "relaxed_in": "r²SCAN+U+rVV10 (U = 1 eV on V)", "starting_structure": "a calculated one from the Materials Project"}, "values": {"infrared_active_lines": 2, "strongest_line_cm-1": 275, "its_intensity_km_per_mol": 262, "total_intensity_km_per_mol": 299, "highest_polar_longitudinal_frequency_cm-1": 329, "lines": [{"frequency_cm-1": 199, "symmetry": "Eg", "relative_intensity": null, "raman_active": true, "kinetic_energy": "Cl 100%"}, {"frequency_cm-1": 252, "symmetry": "A1g", "relative_intensity": null, "raman_active": true, "kinetic_energy": "Cl 100%"}, {"frequency_cm-1": 275, "symmetry": "Eu (⊥ c)", "relative_intensity": 100, "raman_active": false, "kinetic_energy": "V 58%, Cl 42%", "motion": "stretches V–Cl"}, {"frequency_cm-1": 313, "symmetry": "A2u (∥ c)", "relative_intensity": 14, "raman_active": false, "kinetic_energy": "V 58%, Cl 42%", "motion": "stretches V–Cl"}]}, "ground_state": {"method": "r²SCAN+U+rVV10", "program": "dft", "energy_above_hull_meV_per_atom": 0, "magnetic_order": "antiferromagnetic"}, "notes_on_the_results": {"notes": ["The Born charges, as means over directions and each element's atoms, are 1.69 for V and −0.84 for Cl. A line's dipole needn't follow from the mean Born charges, since their principal values run from 1.07 to 1.99 for V.", "The remaining notes are on the crystal's structure and ground state.", "A non-collinear magnetic order, of which none was calculated, is likely to be lower.", "In its magnetic order, a distortion strains the crystal by up to 0.7% and shifts atoms by up to 0.03 Å, which is averaged out in the structure that is given."]}, "run_times": {"this_property": ["r²SCAN+U+rVV10 finite-difference Γ-point phonons with their ground state (12 atoms, 32 k-points, spin-polarised): 67 s on 16 vCPUs (AMD EPYC).", "r²SCAN+U+rVV10 single point with Berry-phase polarisation, 10 runs (12 atoms, 4×4×4 k-mesh, spin-polarised): 8 to 15 s each on 16 vCPUs (AMD EPYC), summing to 2.1 min.", "HSE06 single point (12 atoms, 12 k-points, spin-polarised): 18 s on 16 vCPUs (AMD EPYC).", "HSE06 DFPT permittivity and Born charges with their ground state (12 atoms, 12 k-points, further k-points of its own for the field's response, spin-polarised): 4.2 min on 16 vCPUs (AMD EPYC).", "Together these used 2.0 vCPU-hours."]}}